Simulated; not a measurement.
{"formula": "Sr2MnO3Br", "space_group": "P4/nmm", "property": "band gap", "method": {"name": "HSE06, without phonons or spin–orbit coupling", "program": "dft", "known_error": "In our tests on 44 magnetic insulators of 3d metals, HSE06 missed the measured gap, mostly an edge of absorption, by 0.7 eV on average, and was usually too wide."}, "notes": ["The least direct gap is taken within one spin.", "HSE06's band edges were sought on its k-mesh, at points where the ground state's bands lie at or near their edges, and where its own levels pointed to a narrower gap. So a place that symmetry doesn't fix is usually taken from those bands, and is only rough.", "HSE06 can hold up moments and open a false gap in a compound that is really a metal, as many with one d electron or a mixed valence are.", "Coordinates of k are in the reciprocal axes of the conventional cell.", "The remaining notes are on the crystal's structure and ground state.", "r²SCAN+U+rVV10 can choose the wrong magnetic order, or give one to a crystal that really has none."], "caution": "The crystal's structure or ground state is in some doubt; see the notes after the results.", "values": {"band_gap_eV": 0.72, "gap_type": "indirect", "valence_top_at": "near k = (0.19, 0.19, 0)", "conduction_bottom_at": "Γ", "least_direct_gap_eV": 0.93, "least_direct_gap_at": "Γ", "sizes_of_the_largest_moments_within_atomic_spheres_μB": {"Mn": 3.27, "O": 0.15}}, "structure": {"origin_choice": 2, "cell": {"a": 3.874, "c": 15.504}, "sites": [["Sr", "2c", 0.25, 0.25, 0.0864], ["Sr", "2c", 0.25, 0.25, 0.3214], ["Mn", "2c", 0.25, 0.25, 0.8017], ["O", "2c", 0.25, 0.25, 0.9299], ["O", "4f", 0.75, 0.25, 0.2162], ["Br", "2c", 0.25, 0.25, 0.5856]], "relaxed_in": "r²SCAN+U+rVV10 (U = 1.7 eV on Mn)", "starting_structure": "a calculated one, made by putting other elements into a structure from the Materials Project or the Crystallography Open Database and relaxing it with the learned potential PET-OMat"}, "ground_state": {"method": "r²SCAN+U+rVV10", "program": "dft", "energy_above_hull_meV_per_atom": 10, "band_gap_eV": 0.0, "magnetic_order": "ferromagnetic", "kind_of_order_is_decided_in_this_method": false}, "notes_on_the_results": {"notes": ["Both edges belong to the majority spin.", "The structure was relaxed as a metal's, since r²SCAN+U+rVV10 leaves it no gap.", "The remaining notes are on the crystal's structure and ground state.", "The magnetic order is undecided, since the lowest states are too close to rank with confidence.", "The Mn ions lie on a symmetry axis and, by a rough count from the net moment, may have their d level partly filled, and no run started from a Jahn–Teller distortion that alternates from ion to ion. So r²SCAN+U+rVV10 could have missed a gap that needs such a distortion, or an order of the orbitals or charges.", "The crystal comes out as a metal with its U, which suits insulators: a U favours moments, and an order of charges or orbitals that would open a gap can be missed."]}, "run_times": {"this_property": ["HSE06 single point with band energies, 2 runs (14 atoms, 98 k-points, bands at 5 k-points, spin-polarised): 41 to 58 s each on 16 vCPUs (Intel Xeon).", "HSE06 single point with band energies (14 atoms, 98 k-points, bands at 5 k-points, spin-polarised): 39 s on 32 vCPUs (Intel Xeon).", "PBEsol+U single point, 2 runs (14 atoms, 16 k-points, spin-polarised): 10 to 11 s each on 4 vCPUs (Intel Xeon).", "PBEsol+U search for the lowest filling of the orbitals (14 atoms, 16 k-points, spin-polarised, light settings): 9 s on 4 vCPUs (AMD EPYC).", "Together these used 49 vCPU-minutes."]}}